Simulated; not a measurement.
{"formula": "LiIn2SnBr5", "space_group": "Cmc2_1", "property": "Bader charges", "method": {"name": "r²SCAN+rVV10, with Bader's analysis of the density", "program": "our DFT code", "known_error": "In our tests on over 100 crystals, our DFT code's and VASP's mean charges of an element differed by 0.01 e in the median, and by about 0.3 e at most, in perchlorates, where our DFT code's match a calculation with all the electrons."}, "notes": ["Sites are numbered by element in the order of the structure's list, and are given only where an element's atoms differ by 0.05 e or more.", "A Bader charge is not an oxidation state: in a salt it's usually smaller, and in an alloy it also counts how the atoms share the space.", "Our own script averages the atoms' charges, and gives any maximum of the density on a bond between two like atoms of a non-metal or metalloid to those atoms.", "The values leave out spin–orbit coupling.", "The remaining notes are on the crystal's structure and ground state.", "The gap of a halide in r²SCAN+rVV10 is typically 25 to 35% too narrow, by our tests."], "caution": "The crystal's structure or ground state is in some doubt; see the notes after the results.", "values": {"mean_charges_e": {"Li": 0.89, "In": 0.74, "Sn": 1.17, "Br": -0.71}, "charges_of_unlike_sites_e": {"Br1": -0.75, "Br2": -0.64, "Br3": -0.7, "Br4": -0.65, "Br5": -0.8}, "mean_basin_volumes_Å3": {"Li": 3.8, "In": 29.5, "Sn": 25.2, "Br": 37.3}}, "structure": {"cell": {"a": 4.384, "b": 18.796, "c": 13.323}, "sites": [["Li", "4a", 0, 0.0397, 0], ["In", "4a", 0, 0.3731, 0.0802], ["In", "4a", 0, 0.4026, 0.7324], ["Sn", "4a", 0, 0.3111, 0.369], ["Br", "4a", 0, 0.017, 0.6694], ["Br", "4a", 0, 0.1673, 0.404], ["Br", "4a", 0, 0.1751, 0.0236], ["Br", "4a", 0, 0.2202, 0.7254], ["Br", "4a", 0, 0.4931, 0.42]], "relaxed_in": "r²SCAN+rVV10", "starting_structure": "a calculated one from the Alexandria database"}, "ground_state": {"method": "r²SCAN+rVV10", "program": "our DFT code", "energy_above_hull_meV_per_atom": 32, "magnetic_order": "none"}, "notes_on_the_results": {"notes": ["The remaining notes are on the crystal's structure and ground state.", "The crystal's relaxation moved far from the starting structure."]}, "run_times": {"this_property": ["Our DFT code, r²SCAN+rVV10 single point with Bader charges (18 atoms, 80 k-points): 22 s on 16 vCPUs (Intel Xeon)."]}}